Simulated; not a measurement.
{"formula": "AgRuF7", "space_group": "P2_1/c", "property": "Bader charges", "method": {"name": "r²SCAN+rVV10, with Bader's analysis of the density", "program": "our DFT code", "known_error": "In our tests on over 100 crystals, our DFT code's and VASP's mean charges of an element differed by 0.01 e in the median, and by about 0.3 e at most, in perchlorates, where our DFT code's match a calculation with all the electrons."}, "notes": ["Sites are numbered by element in the order of the structure's list, and are given only where an element's atoms differ by 0.05 e or more.", "A Bader charge is not an oxidation state: in a salt it's usually smaller, and in an alloy it also counts how the atoms share the space.", "Our own script averages the atoms' charges, and gives any maximum of the density on a bond between two like atoms of a non-metal or metalloid to those atoms.", "The remaining notes are on the crystal's structure and ground state.", "A non-collinear magnetic order, of which none was calculated, may be lower.", "Without a U, the gap in r²SCAN+rVV10 of a compound with moments on an open d shell can be several times too narrow.", "r²SCAN+rVV10 can choose the wrong magnetic order, or give one to a crystal that really has none."], "caution": "The crystal's structure or ground state is in some doubt; see the notes after the results.", "structure": {"cell": {"a": 8.362, "b": 5.349, "c": 11.865, "beta": 112.99}, "sites": [["Ag", "4e", 0.1552, 0.1882, 0.2215], ["Ru", "4e", 0.2868, 0.6943, 0.0563], ["F", "4e", 0.0251, 0.6212, 0.7349], ["F", "4e", 0.0486, 0.7438, 0.4973], ["F", "4e", 0.2741, 0.5267, 0.1957], ["F", "4e", 0.2443, 0.1023, 0.4713], ["F", "4e", 0.3238, -0.0036, 0.1491], ["F", "4e", 0.3053, 0.6311, 0.4294], ["F", "4e", 0.4761, 0.1359, 0.3781]], "relaxed_in": "r²SCAN+rVV10", "starting_structure": "a measured one from the Crystallography Open Database"}, "values": {"mean_charges_e": {"Ag": 1.34, "Ru": 2.53, "F": -0.55}, "charges_of_unlike_sites_e": {"F1": -0.57, "F2": -0.57, "F3": -0.59, "F4": -0.52, "F5": -0.58, "F6": -0.5, "F7": -0.55}, "mean_basin_volumes_Å3": {"Ag": 15.0, "Ru": 9.3, "F": 13.8}}, "ground_state": {"method": "r²SCAN+rVV10", "program": "our DFT code", "energy_above_hull_meV_per_atom": 0, "magnetic_order": "antiferromagnetic"}, "notes_on_the_results": {"notes": ["The remaining notes are on the crystal's structure and ground state.", "Its volume ends 6% smaller than in the measured structure from which it began. The calculation leaves out thermal and zero-point expansion.", "The ground state leaves out spin–orbit coupling, which is strong on Ru, and can change or remove the moments, and with them the order and any gap."]}, "run_times": {"this_property": ["Our DFT code, r²SCAN+rVV10 single point with Bader charges (36 atoms, 96 k-points, spin-polarised): 2.1 min on 16 vCPUs (AMD EPYC)."]}}